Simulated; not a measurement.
{"formula": "NbSbO5", "space_group": "C2/c", "property": "large polarons", "method": {"name": "r²SCAN, by Fröhlich's model and Feynman's solution of it, from the band masses, the Born charges and the vibrations at Γ", "program": "dft", "known_error": "In our tests on six simple semiconductors and halides, the electrons' coupling lay within 20% of the value that follows from measurements in five (listed by Devreese, arXiv:cond-mat/0004497) and was half of it in CuCl (whose measured phonon we took from memory), and holes, edges of d or f bands and compounds of Pb, Bi or Po weren't tested."}, "notes": ["Spin–orbit coupling is left out. Where an edge is made of the levels of Sb, other than s levels, it can change that carrier's mass severalfold, and the other values change with the mass.", "Masses are in electron masses, at the polar phonons' energy from each band edge, and α is the Fröhlich coupling. The model leaves out short-range forces, which can trap a carrier whatever its α.", "Here k is in the reciprocal vectors of the cell that is given.", "The remaining notes are on the crystal's structure and ground state.", "The gap in r²SCAN is typically 20 to 30% too narrow, by our tests."], "caution": "Some of these results are doubtful; see the notes after them.", "values": {"electron_frohlich_coupling": 2.0, "electron_polaron_binding_meV": 150, "electron_polaron_mass_m_e": 1.1, "hole_frohlich_coupling": 3.36, "hole_polaron_binding_meV": 255, "hole_polaron_mass_m_e": 4.0, "mean_longitudinal_polar_phonon_meV": 73}, "structure": {"cell": {"a": 8.438, "b": 6.194, "c": 7.24, "beta": 115.18}, "sites": [["Nb", "4e", 0, 0.4706, 0.25], ["Sb", "4a", 0, 0, 0], ["O", "4e", 0, 0.1238, 0.25], ["O", "8f", 0.0139, 0.3111, 0.9551], ["O", "8f", 0.2472, 0.4673, 0.3657]], "relaxed_in": "r²SCAN", "starting_structure": "a calculated one from the Alexandria database"}, "ground_state": {"method": "r²SCAN", "program": "dft", "energy_above_hull_meV_per_atom": 23, "magnetic_order": "none"}, "notes_on_the_results": {"notes": ["ε∞ is 4.84 and ε₀ is 26.6, and 1/ε∞ − 1/ε₀, as a mean over directions, is 0.167. The longitudinal polar modes that screen most lie between 45 and 117 meV.", "Electrons, at a point near k = (0, 0.71, 0): the conductivity mass is 0.72, and α uses ⟨√m⟩² = 0.73. Summed over the polar modes, α is 2.00, and with a mean phonon of 73 meV the length √(ħ/2mω) is 8.4 Å. The polaron is bound by 150 meV, and its mass is 1.1.", "Holes, at Γ: the conductivity mass is 1.9, and α uses ⟨√m⟩² = 2.0. Summed over the polar modes, α is 3.36, and with a mean phonon of 72 meV the length √(ħ/2mω) is 5.2 Å. The polaron is bound by 255 meV, and its mass is 4.0. So heavy a carrier, with so short a length, may really be a small polaron, which this model doesn't describe.", "The remaining notes are on the crystal's structure and ground state.", "The crystal lies 23 meV per atom above another structure of this formula, one from our own calculations in space group P-1."]}, "run_times": {"this_property": ["r²SCAN DFPT Γ-point phonons, permittivity and Born charges with their ground state (14 atoms, 60 k-points, further k-points of its own for the field's response): 24 s on 16 vCPUs (AMD EPYC).", "r²SCAN single point with band energies, 2 runs (14 atoms, 60 k-points): 7 s (bands at 105 k-points) and 10 s (bands at 196 k-points) on 16 vCPUs (Intel Xeon).", "Together these used 11 vCPU-minutes."]}}